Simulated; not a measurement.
{"formula": "La6Ge3I5", "space_group": "C2/m", "property": "plasma frequency and Fermi velocity", "method": {"name": "r²SCAN+rVV10", "program": "The DFT code and BoltzTraP2 26.3.1", "known_error": "In our tests on 28 metals, its plasma frequencies missed the measured ones by 13% in the median and were mostly too high, most of all in the magnets Fe and FeSn, at 1.7 and 2.6 times the measured."}, "notes": ["BoltzTraP2 interpolated the bands from 7031 irreducible k-points. The sums over the Fermi surface are at 300 K, without spin–orbit coupling. The plasma frequency is Drude's, unscreened. All electrons are taken to have one mean free path λ, which isn't calculated. Correlations that make electrons heavier are left out."], "values": {"plasma_frequency_eV": 1.75, "rms_fermi_velocity_1e5_m_per_s": 4.27, "resistivity_times_mean_free_path_1e-16_ohm_m2": 71.3, "lowest_plasma_frequency_eV": 0.69, "highest_plasma_frequency_eV": 2.2, "resistivity_times_mean_free_path_along_best_axis_1e-16_ohm_m2": 44.3, "resistivity_times_mean_free_path_along_worst_axis_1e-16_ohm_m2": 415}, "structure": {"cell": {"a": 19.436, "b": 4.438, "c": 14.962, "beta": 128.15}, "sites": [["La", "4i", 0.0676, 0, 0.7092], ["La", "4i", 0.1837, 0, 0.0523], ["La", "4i", 0.4509, 0, 0.8307], ["Ge", "2a", 0, 0, 0], ["Ge", "4i", 0.3731, 0, 0.1257], ["I", "2d", 0, 0.5, 0.5], ["I", "4i", 0.1311, 0, 0.3803], ["I", "4i", 0.2458, 0, 0.7357]], "relaxed_in": "r²SCAN+rVV10", "starting_structure": "a measured one from the Crystallography Open Database"}, "ground_state": {"method": "r²SCAN+rVV10", "program": "dft", "energy_above_hull_meV_per_atom": 0, "magnetic_order": "none"}, "notes_on_the_results": {"notes": ["The plasma frequency is 2.20 eV along b, 1.95 along a and 0.69 normal to the ab plane, with a root mean square of 1.75. On their own k-mesh, these sums have 0.23 states per eV and atom at the Fermi level.", "The resistivity times λ is 44.3 × 10⁻¹⁶ Ω m² along b, 58.6 along a and 415 normal to the ab plane, with a harmonic mean of 71.3."]}, "run_times": {"this_property": ["r²SCAN+rVV10 single point with band energies, 15 runs (14 atoms, 96 k-points): from 26 s (bands at 56 k-points) to 4.0 min (bands at 1,758 k-points) on 16 vCPUs (AMD EPYC), summing to 28 min.", "BoltzTraP2, band interpolation and Boltzmann transport, 5 runs (14 atoms, 2 bands): from 2 s (319 irreducible k-points) to 32 s (2,395 irreducible k-points) on 4 vCPUs (AMD EPYC), summing to 45 s.", "BoltzTraP2, band interpolation and Boltzmann transport (14 atoms, 2 bands, 7,031 irreducible k-points): 1.8 min on 32 vCPUs (Intel Xeon).", "Together these used 8.4 vCPU-hours."]}}